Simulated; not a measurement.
{"what": "the Al 2p XPS line, atom by atom", "series": ["the Al 2p line in this stack, by the atom's bonds and depth, with typical atoms of the commonest and the most unlike bondings", "the core lines of amorphous HfO₂ on amorphous Al₂O₃ and of stacks made from the same glass, by the share of Zr among Hf and Zr"], "stack": "amorphous ZrO₂ on amorphous Al₂O₃", "model": "The clean cell has 250 atoms and is 11.0 × 11.0 Å in the plane. It repeats 12 Å of amorphous ZrO₂ and 11 Å of amorphous Al₂O₃, with no vacuum. The periodic stack has 12 Å of amorphous ZrO₂ and 11 Å of amorphous Al₂O₃, with two abrupt interfaces and no hydrogen. Both glasses were melted and quenched together, with walls to keep their cations from mixing, on the learned potential NEP89, and then annealed on the learned potential PET-MAD, while a restraint kept the layers from polarising along the normal. This one was chosen from 8 that r²SCAN relaxed, by their energies, gaps, built-in fields and odd coordinations. It was made with Hf, of which Zr then replaced all. r²SCAN aged it by keeping whichever of 294 local disturbances lowered it, and relaxed its atoms and its period at a fixed area. The glass rearranged a little on that replacement, with atoms moving by up to 1.3 Å. It is one model of many possible local structures.", "method": "XPS binding energies by ΔSCF in VASP 6.6.1, with plane waves to 420 eV and PAW potentials, in the screened hybrid HSE06, the meta-GGA r²SCAN and the GGA PBEsol, each self-consistent. A binding energy is the total energy with one core electron taken from one atom, less the ground state's, with the atoms held. The valence electrons relax about the hole. The hole is spherical and has no spin, and the other core electrons are frozen, so there are no multiplets, spin–orbit splittings, satellites or widths. The structures were relaxed beforehand in our DFT code's HSE06. The runs have the one k-point (¼, ¼, ¼). The electron leaves the cell, and the hole's periodic images are removed by this study's own solution of Komsa and Pasquarello's model, with the layers' calculated optical permittivities. That leaves a lone hole at its nearest interface, with the thick layer on each side going on for ever, and with any layer of under 8.5 Å between them as it is. No layer has free carriers. The PAW files are Al_GW, O and Zr_sv. VASP's warning from BRMIX comes once, as a charged cell's run starts from neutral atoms' densities, and is harmless there. Where mixing didn't settle, a run went on by direct minimisation, and any error from FEXCP is that first try's.", "known_errors": "Against measurements, this study's HSE06 values (r²SCAN's at metals) were off on average by 0.32 eV (28.4%) in 55 shifts of atoms at interfaces or defects (with the right sign in 50 of the 51 of 0.3 eV or more), 0.33 eV (12.1%) in 16 shifts between layers (with the right sign in 16 of the 16 of 0.3 eV or more) and 0.42 eV (42% of a typical shift of 1 eV) in 38 lines counted from another element's or from a metal's Fermi level. Our marks are 25% with nine right signs in ten for each of the first two groups, and 0.5 eV for the third. By those, the first misses. Without GeO₂'s values, whose miss led us to change Ge's PAW file, the first group was 0.29 eV (26.6%) off, and the first misses. 49 more measured values have no calculated one. A measured peak's assignment to a bonding is itself often inferred, and some were measured on another shell, as Ga's and Ge's 3d. As a test of the frozen core, HSE06's shifts between gas molecules were set against all-electron ΔSCF in PySCF: Al 2p was, on average over 2 shifts, 0.15 eV (12%) off. In r²SCAN, a cell of twice the area moved six shifts in three clean stacks by up to 0.04 eV (4% of a shift of 1 eV), and a 4 × 4 mesh of k-points by up to 0.01. A shift between two layers includes this model's interface dipole. Its error can only be judged from the band offsets, which have the functional's own error too.", "conventions": "A shift is positive where the binding energy is higher, and counts from a layer's mean line in the clean stack: Al 2p from that of the amorphous Al₂O₃. A mean line is that of the layer's regular inner atoms, with their mean initial state and the mean screening of up to three of them. A shift's initial-state part is that of the core's Kohn–Sham level in the ground state, and its final-state part is the rest, which comes from how the hole is screened. Each binding energy is calculated as a difference from the same line in a gas, and put on an absolute scale by the measured Al 2p at 79.33 eV in Al(C₅H₇O₂)₃ (as given in Schaaf, Lawrence Berkeley Laboratory preprint LBL-4176, 1975, on an old scale that is probably about 0.2 eV low). A shift uses no measured value. The valence edge of amorphous ZrO₂ is its bulk's, at the layer's middle in the clean stack, in each functional's own bands, and a crystal's includes spin–orbit coupling. Its distance from this cell's last filled level is our DFT code's, with r²SCAN's for PBEsol. A measurement from the Fermi level is higher by that level's height over the edge. An IAO charge is an atom's charge in our DFT code's intrinsic atomic orbitals, in HSE06, without the hole. Atoms keep their numbers in the clean stack. A depth counts from the plane that divides two layers, which an interface's own atoms can lie on either side of. Interface 1 is amorphous ZrO₂ under amorphous Al₂O₃. Interface 2 is amorphous ZrO₂ over amorphous Al₂O₃.", "mean_lines": [{"line": "Al 2p", "layer": "amorphous Al₂O₃", "inner_atoms": 23, "of_which_a_hole_counts_in_the_mean": 3, "shift_eV": "the zero", "Al 2p binding energy from the valence edge of amorphous ZrO₂, eV": {"HSE06": 71.8, "r²SCAN": 72.52, "PBEsol": 72.81}, "standard_deviation_of_their_initial_state_shifts_in_PBEsol_eV": 0.24, "slope_of_the_layer's_initial_state_shifts_along_z_in_PBEsol_eV_per_nm": -0.32, "part of the line that is screening by the other layers, in the continuum model, eV": -0.06}], "atoms_with_a_hole": [{"atom": "Al131", "place": "0.2 Å into the amorphous Al₂O₃ from interface 1", "bonds_angstrom": {"O82": 1.714, "O88": 1.764, "O247": 1.769, "O228": 1.776}, "iao_charge": 1.28, "Al 2p shift, eV": {"HSE06": -0.59, "r²SCAN": -0.61, "PBEsol": -0.58}, "parts_of_PBEsol's_shift_eV": {"initial_state": -0.31, "final_state": -0.27}}, {"atom": "Al157", "place": "4.6 Å into the amorphous Al₂O₃ from interface 1", "bonds_angstrom": {"O243": 1.767, "O73": 1.772, "O186": 1.786, "O69": 1.821}, "iao_charge": 1.39, "Al 2p shift, eV": {"HSE06": 0.29, "r²SCAN": 0.27, "PBEsol": 0.29}, "parts_of_PBEsol's_shift_eV": {"initial_state": 0.25, "final_state": 0.04}}, {"atom": "Al154", "place": "5.6 Å into the amorphous Al₂O₃ from interface 1", "bonds_angstrom": {"O98": 1.734, "O181": 1.739, "O240": 1.747, "O231": 1.748}, "iao_charge": 1.37, "Al 2p shift, eV": {"HSE06": -0.3, "r²SCAN": -0.31, "PBEsol": -0.27}, "parts_of_PBEsol's_shift_eV": {"initial_state": -0.3, "final_state": 0.03}}, {"atom": "Al138", "place": "5.6 Å into the amorphous Al₂O₃ from interface 2", "bonds_angstrom": {"O205": 1.808, "O67": 1.814, "O76": 1.843, "O223": 1.919, "O183": 1.977}, "iao_charge": 1.32, "Al 2p shift, eV": {"HSE06": -0.11, "r²SCAN": -0.12, "PBEsol": -0.14}, "parts_of_PBEsol's_shift_eV": {"initial_state": -0.06, "final_state": -0.08}}, {"atom": "Al145", "place": "0.4 Å into the amorphous Al₂O₃ from interface 2", "bonds_angstrom": {"O108": 1.821, "O49": 1.821, "O212": 1.834, "O91": 1.864, "O101": 1.932}, "iao_charge": 1.27, "Al 2p shift, eV": {"HSE06": -0.07, "r²SCAN": -0.09, "PBEsol": -0.11}, "parts_of_PBEsol's_shift_eV": {"initial_state": 0.18, "final_state": -0.29}}, {"atom": "Al161", "place": "0.1 Å into the amorphous ZrO₂ from interface 2", "bonds_angstrom": {"O236": 1.839, "O101": 1.841, "O49": 1.842, "O189": 1.897, "O173": 1.996, "O86": 2.052}, "iao_charge": 1.18, "Al 2p shift, eV": {"HSE06": -0.33, "r²SCAN": -0.35, "PBEsol": -0.4}, "parts_of_PBEsol's_shift_eV": {"initial_state": -0.01, "final_state": -0.39}}], "agreement_of_the_functionals_on_those_shifts": {"margin": 0.1, "all methods": {"on_each_atom's_sign": {"agree": 5, "disagree": 0, "too_close_to_tell": 1}, "on_each_pair's_order": {"agree": 13, "disagree": 0, "too_close_to_tell": 2}}, "r²SCAN against HSE06": {"on_each_atom's_sign": {"agree": 5, "disagree": 0, "too_close_to_tell": 1}, "on_each_pair's_order": {"agree": 13, "disagree": 0, "too_close_to_tell": 2}, "mean_difference": -0.0167, "mean_absolute_difference_as_percent_of_the_mean_size": 5.9, "mean_absolute_difference_in_changes_between_atoms_as_percent_of_their_mean_size": 1.5}, "PBEsol against HSE06": {"on_each_atom's_sign": {"agree": 5, "disagree": 0, "too_close_to_tell": 1}, "on_each_pair's_order": {"agree": 13, "disagree": 0, "too_close_to_tell": 2}, "mean_difference": -0.0167, "mean_absolute_difference_as_percent_of_the_mean_size": 10.7, "mean_absolute_difference_in_changes_between_atoms_as_percent_of_their_mean_size": 12.7}}, "PBEsol's initial-state shifts of all the Al atoms, with no hole": [{"layer": "amorphous Al₂O₃", "bonded_to": "four O", "atoms": 19, "mean_eV": -0.06, "range_eV": [-0.42, 0.3]}, {"layer": "amorphous Al₂O₃", "bonded_to": "five O", "atoms": 32, "mean_eV": 0.12, "range_eV": [-0.36, 0.76]}, {"layer": "amorphous Al₂O₃", "bonded_to": "six O", "atoms": 1, "mean_eV": -0.01}], "median minutes for one hole on 32 CPUs, with each functional starting from the last one's orbitals": {"PBEsol": 2.9, "r²SCAN": 3.6, "HSE06": 24.2}, "run_times": ["single points of the ground state in VASP, in PBEsol, then r²SCAN, then HSE06 (250 atoms): 2,434 s on 32 vCPUs (AMD EPYC).", "single points with a core hole in VASP, in PBEsol, then r²SCAN, then HSE06, 6 runs (250 atoms): 1,608 to 2,804 s each on 32 vCPUs (AMD EPYC, Intel Xeon)."]}